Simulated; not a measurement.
{"formula": "Li5GaS4", "space_group": "P2_1/m", "property": "relaxed structure and formation energy", "method": {"name": "r²SCAN", "program": "dft", "known_error": "On compounds other than oxides and halides in our tests, it missed measured formation enthalpies by 0.06 eV per atom and volumes by 1.6% on average. Its competing phases and elements may have used any of our builds. Put on one zero, their energies agreed within 0.13 meV per atom in nine of ten, but about one magnetic run in fifty ended in another state."}, "notes": ["A learned potential took the relaxation's first steps, and DFT finished it. No distortion of lower symmetry was looked for, except any that an order of spins or orbitals brings, so the crystal may be unstable against one.", "The hull is built from a list of measured and predicted phases of these elements, in the same method. Most of those were relaxed by a learned potential and then loosely by DFT, which in a few left the potential's cell as it was.", "A label such as Li1 counts that element's sites, in the structure's order.", "The formation energy is relative to bcc Li, α-Ga and orthorhombic S₈.", "Our list of phases has no other structure of this formula, so none was compared.", "The gap in r²SCAN is typically 20 to 30% too narrow, by our tests."], "structure": {"cell": {"a": 6.246, "b": 7.815, "c": 6.871, "beta": 90.67}, "sites": [["Li", "2a", 0, 0, 0], ["Li", "2e", 0.0085, 0.25, 0.4606], ["Li", "2e", 0.3448, 0.25, 0.8335], ["Li", "4f", 0.3549, 0.5134, 0.3337], ["Ga", "2e", 0.6287, 0.25, 0.1718], ["S", "2e", 0.2613, 0.25, 0.1733], ["S", "2e", 0.7527, 0.25, 0.8632], ["S", "4f", 0.2432, 0.5137, 0.669]], "relaxed_in": "r²SCAN", "before_relaxation": {"source": "a calculated one from the Open Quantum Materials Database", "space_group": "P2_1/m", "cell": {"a": 6.189, "b": 7.814, "c": 6.834, "beta": 90.39}, "sites": [["Li", "2a", 0, 0, 0], ["Li", "2e", 0.0076, 0.25, 0.4729], ["Li", "2e", 0.3458, 0.25, 0.8336], ["Li", "4f", 0.3542, 0.5117, 0.3339], ["Ga", "2e", 0.6303, 0.25, 0.171], ["S", "2e", 0.2569, 0.25, 0.1741], ["S", "2e", 0.7567, 0.25, 0.8581], ["S", "4f", 0.2398, 0.5119, 0.669]]}}, "values": {"formation_energy_eV_per_atom": -1.369, "energy_above_hull_meV_per_atom": 15, "cohesive_energy_eV_per_atom": 3.62, "band_gap_eV": 3.37, "gap_is_direct": false, "least_direct_gap_eV": 3.66, "density_g_per_cm3": 2.3, "volume_Å3_per_atom": 16.77, "magnetic_order": "none", "dimensions_of_bonding": 3, "is_polar": false, "nearest_neighbours_Å": {"Ga–S": 2.27, "Li–S": 2.38}, "neighbours": {"Li1": "6 S (2 at 2.66, 2 at 2.75 and 2 at 2.80 Å) [LiS₆ octahedron, angles 87 to 93°]", "Li2": "6 S (3 at 2.54 to 2.58 and 3 at 2.90 to 3.21 Å), 1 Ga at 3.08 Å and 2 Li at 3.12 Å [LiS₆ octahedron, uneven bonds, angles 80 to 97°]", "Li3 and Li4": "4 S at 2.38 to 2.55 Å, 2 Li at 2.88 to 2.91 Å and 1 Ga at 2.91 Å [LiS₄ tetrahedron, angles 99 to 117°]", "Ga": "4 S (1 at 2.27 and 3 at 2.29 Å) and 3 Li at 2.91 Å [GaS₄ tetrahedron]", "S1 and S3": "1 Ga at 2.29 Å and 6 Li at 2.40 to 2.90 Å", "S2": "1 Ga at 2.27 Å and 6 Li (5 at 2.38 to 2.66 and 1 at 3.21 Å)"}, "lowest_mixture_of_other_formulas": [{"formula": "Li2S", "space_group": "Fm-3m", "share_of_atoms": 0.6, "formation_energy_eV_per_atom": -1.511, "structure_is_from": "the Materials Project"}, {"formula": "LiGaS2", "space_group": "Pna2_1", "share_of_atoms": 0.4, "formation_energy_eV_per_atom": -1.193, "structure_is_from": "the Materials Project"}], "energy_above_that_mixture_meV_per_atom": 15}, "notes_on_the_results": {"notes": ["Through its 6 S, Li1 shares edges with 10 Li and 2 Ga, and corners with 10 Li (Li–S–Li 124 to 163°) and 2 Ga. Through its 6 S, Li2 shares edges with 11 Li and 1 Ga, and corners with 8 Li (Li–S–Li 116 to 157°) and 4 Ga. Through their 4 S, Li3 and Li4 each share edges with 5 Li and 1 Ga, and corners with 10 Li (Li–S–Li 102 to 163°) and 2 Ga. Through its 4 S, Ga shares edges with 6 Li, and corners with 12 Li.", "The relaxed crystal is itself among the listed phases, one from OQMD.", "No moments survive from a start with parallel spins.", "The band gap is indirect, from Γ to the zone-boundary point k = (0, 0, 0.5). The least direct gap lies at Γ. Here k is in the reciprocal axes of the conventional cell."]}, "run_times": {"relaxation_and_ground_state": ["r²SCAN single point (20 atoms, 36 k-points, spin-polarised): 18 s on 4 vCPUs (AMD EPYC).", "r²SCAN single point (20 atoms, 108 k-points): 8 s on 16 vCPUs (AMD EPYC).", "r²SCAN relaxation (20 atoms, 36 k-points, 5 steps): 12 s on 16 vCPUs (AMD EPYC).", "r²SCAN single point with band energies, 2 runs (20 atoms, 36 k-points): 6 s (bands at 21 k-points) and 9 s (bands at 74 k-points) on 16 vCPUs (AMD EPYC).", "Together these used 11 vCPU-minutes."]}}